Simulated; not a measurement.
{"formula": "Y8Sb4AsSe3", "space_group": "R-3m", "property": "optical response and colour of a metal", "method": {"name": "r²SCAN+rVV10", "program": "dft", "known_error": "In our tests on 21 metals, its reflectance near 633 nm missed the measured one by 4 percentage points in the median, but by 19 to 28 in copper, TiN and AuAl₂, and in an earlier test by 38 in VN."}, "notes": ["The spectrum is that of independent particles, without local fields or spin–orbit coupling. The free electrons' damping isn't calculated, but taken as 0.1 eV. The transitions between bands are smeared by 0.1 eV, and their lifetimes, which would smooth peaks and dips, are left out.", "A reflectance is a flat surface's at normal incidence, and the colour is that of its mirror reflection in daylight. They and ε are means over polarisations. The film is free-standing and has that mean ε, and the sunlight is AM1.5G. The sphere is far smaller than the wavelength, and a value for a range is a mean over photon energy.", "The lowest plasmon is taken as the first energy at which ε₁ rises through zero with an ε₂ under 2, or under 5 if that zero is sharp. The strongest peak of energy loss can lie far higher. Over 8 eV ε₁ often grazes zero, so the plasmon can be many eV wide, and another zero could have counted. Its energy hasn't been tested against measurement."], "structure": {"cell": {"a": 8.441, "c": 20.718}, "sites": [["Y", "6c", 0, 0, 0.2473], ["Y", "18h", 0.1642, 0.8358, 0.5793], ["Sb", "3a", 0, 0, 0], ["Sb", "9e", 0.5, 0, 0], ["As", "3b", 0, 0, 0.5], ["Se", "9d", 0.5, 0, 0.5]], "relaxed_in": "r²SCAN+rVV10", "starting_structure": "a calculated one from the Alexandria database"}, "values": {"unscreened_plasma_energy_of_free_electrons_eV": 4.12, "polarisation_of_plasmon_and_onset": "none, as they are those of the mean ε", "lowest_plasmon_eV": 15.62, "interband_onset_eV": null, "reflectance_percent": {"450 nm": 34, "550 nm": 31, "633 nm": 29, "650 nm": 29}, "permittivity_at_633_nm": {"ε1": 7.3, "ε2": 6.2}, "interband_ε2": {"0.5 eV": 2.9, "0.75 eV": 1.6, "1 eV": 1.2, "1.25 eV": 2.7, "1.5 eV": 3.9, "2 eV": 6.2, "3 eV": 9.5, "5 eV": 8.5}, "colour_CIELAB": {"L*": 63, "a*": 0, "b*": -4, "C*": 4}, "sunlight_absorbed_by_an_opaque_piece_percent": 61, "daylight_through_a_10_nm_film_percent": 48, "width_of_hyperbolic_range_eV": 0.0, "absorption_of_a_small_sphere_in_water_um2_per_um3": {"400 to 700 nm": 12, "700 to 1350 nm": 14}, "mean_interband_ε2_from_800_to_2500_nm": 2.3}, "ground_state": {"method": "r²SCAN+rVV10", "program": "dft", "energy_above_hull_meV_per_atom": 16, "magnetic_order": "none"}, "notes_on_the_results": {"notes": ["The mean ε₁ first rises through zero at 1.18 eV, but with an ε₂ of 3.1 that is too damped to count as a plasmon. With such a loss a zero counts only if its width is under a fifth of its energy, and this one's width is 0.26 eV, which depends on the assumed damping. The lowest zero that is sharp, or has little loss, is the plasmon at 15.62 eV. By axis, the lowest plasmons are: none under 8 eV (a zero at 1.17 eV is too damped) across c and 1.19 eV along c.", "Up to 8 eV, the mean ε₂ of the transitions between bands has a local peak of 9.7 at 3.1 eV. It is already over 1 at 0.3 eV, the lowest energy that is looked at, so no onset is given. A clear window, in which it stays under 1 just above the plasmon, is looked for only where the plasmon lies under 5 eV.", "Between 0.5 and 5 eV, a small sphere of it in water absorbs with its most prominent peak at 1.07 eV, where its cross-section for each volume is 42 μm² per μm³ and ε is −3.4 + 2.5i. The sphere's plasmon needs ε₁ near −3.5 and a small ε₂.", "From 5.85 eV to 6.60 eV, ε₁ is negative for one polarisation and positive for another. But to count as hyperbolic it has to be larger in size than ε₂ in both, and no such range is 0.05 eV wide. Within that stretch it comes nearest at 6.05 eV, where ε is −0.45 + 7.4i across c and 0.40 + 6.5i along c."]}, "run_times": {"this_property": ["r²SCAN+rVV10 single point with independent-particle optics (16 atoms, 5×5×5 k-mesh, 264 bands, k·p interpolation between the k-points): 60 s on 16 vCPUs (AMD EPYC)."]}}